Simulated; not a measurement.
{"formula": "C12H12N2O5", "space_group": "P-1", "property": "refractive index and optical absorption", "method": {"name": "r²SCAN+rVV10 by independent particles, moved to HSE06's gap, without excitons, local fields, phonons or spin–orbit coupling", "program": "dft", "known_error": "In our tests on three crystals of molecules or rare-gas atoms the refractive index was 6 to 9% too high, partly because their relaxed cells are denser than the measured ones."}, "notes": ["Local fields, which are strong in a molecule or a molecular ion, would lower the index most along its bonds, and can halve the birefringence, though they hardly changed a carbonate's.", "The onsets rest on HSE06's gap, which is too narrow in such crystals, and leave out excitons, which lower a real edge and so take back much of that error, or reverse it. In our two tests, that gap lay 0.3 and 0.4 eV above the measured edge of absorption.", "Coordinates of k are in the reciprocal axes of the conventional cell.", "The remaining notes are on the crystal's structure and ground state.", "In a crystal of molecules, the gap in r²SCAN+rVV10 was typically 35 to 45% narrower than by G₀W₀ in our tests."], "values": {"refractive_index_at_long_wavelengths": 1.78, "electronic_permittivity": 3.19, "refractive_index_at_589_nm": 1.85, "refractive_index_at_589_nm_by_polarisation": {"at 45° from b": 1.51, "at 37° from a": 1.92, "at 19° from c": 2.08}, "birefringence_at_long_wavelengths": 0.458, "birefringence_at_589_nm": 0.57, "abbe_number": 13, "onset_of_direct_absorption_at_1_per_μm_eV": 3.63, "onset_above_band_gap_eV": 0.14, "onset_of_direct_absorption_at_10_per_μm_eV": 3.64, "direct_absorption_at_589_nm_per_μm": 0, "efficiency_of_an_ideal_solar_cell_0.5_μm_thick_by_direct_absorption_percent": 0.8}, "structure": {"cell": {"a": 5.156, "b": 8.616, "c": 12.755, "alpha": 79.66, "beta": 80.38, "gamma": 85.48}, "sites": [["C", "2i", 0.034, 0.1355, 0.2806], ["C", "2i", 0.035, 0.792, 0.6184], ["C", "2i", 0.0671, 0.6846, 0.4241], ["C", "2i", 0.0734, 0.6335, 0.3269], ["C", "2i", 0.0755, 0.8889, 0.8959], ["C", "2i", 0.1229, 0.3105, 0.7351], ["C", "2i", 0.1332, 0.207, 0.5423], ["C", "2i", 0.3244, 0.8418, 0.947], ["C", "2i", 0.3223, 0.2024, 0.703], ["C", "2i", 0.3269, 0.1503, 0.6068], ["C", "2i", 0.3442, 0.7117, 0.7949], ["C", "2i", 0.4309, 0.6919, 0.9034], ["H", "2i", 0.036, 0.0161, 0.8771], ["H", "2i", 0.0334, 0.6634, 0.6403], ["H", "2i", 0.0989, 0.1641, 0.0539], ["H", "2i", 0.2197, 0.6413, 0.4722], ["H", "2i", 0.2298, 0.5521, 0.2986], ["H", "2i", 0.2341, 0.8212, 0.5784], ["H", "2i", 0.2841, 0.8235, 0.0347], ["H", "2i", 0.335, 0.5877, 0.9522], ["H", "2i", 0.3578, 0.3325, 0.1024], ["H", "2i", 0.4655, 0.9342, 0.9194], ["H", "2i", 0.472, 0.1597, 0.7525], ["H", "2i", 0.4801, 0.0649, 0.5818], ["O", "2i", 0.046, 0.5319, 0.1394], ["O", "2i", 0.1545, 0.1491, 0.4497], ["O", "2i", 0.2261, 0.0463, 0.2649], ["O", "2i", 0.2906, 0.3095, 0.8914], ["O", "2i", 0.4302, 0.6426, 0.7203], ["N", "2i", 0.1222, 0.3661, 0.8353], ["N", "2i", 0.1321, 0.824, 0.7951]], "relaxed_in": "r²SCAN+rVV10", "starting_structure": "a measured one from the Crystallography Open Database"}, "ground_state": {"method": "r²SCAN+rVV10", "program": "dft", "energy_above_hull_meV_per_atom": 316, "magnetic_order": "none"}, "notes_on_the_results": {"notes": ["Every transition is moved up by 0.83 eV, which makes the least direct gap 3.63 eV, as in HSE06. The band gap in HSE06 is 3.49 eV, and without phonons nothing is absorbed between the two.", "The transition across r²SCAN+rVV10's least direct gap, at a point near k = (−0.4, 0.09, 0.24), is weak: its Kane energy 2|p|²/m is 0.18 eV, as a mean over polarisations. The first transition at that point whose mean Kane energy is 1 eV or more lies 0.09 eV higher. But absorption is strong just above that gap, so the transition across the least direct gap doesn't describe the edge.", "Some polarisation reaches 1 per μm at 3.63 eV, and at 4.08 eV all of them do, a spread of 0.46 eV. The first polarisation lies at 14° from c and the last at 52° from b, 82° apart.", "Up to 11 eV, the mean ε₂, smoothed by 0.1 eV, has 7 peaks, of which the lowest in energy and the most prominent are 5.5 at 3.8 eV, 3.0 at 5.6 eV, 2.4 at 6.3 eV and 1.7 at 10.5 eV.", "The remaining notes are on the crystal's structure and ground state.", "Its volume ends 6% smaller than in the measured structure from which it began. The calculation leaves out thermal and zero-point expansion."]}, "run_times": {"this_property": ["HSE06 single point with band energies (62 atoms, 20 k-points, bands at 8 k-points): 61 s on 32 vCPUs (Intel Xeon).", "r²SCAN+rVV10 single point with independent-particle optics (62 atoms, 36 k-points, 18-point k-mesh for the optics, 240 bands, k·p interpolation between the k-points): 46 s on 16 vCPUs (Intel Xeon).", "r²SCAN+rVV10 single point with independent-particle optics (62 atoms, 36 k-points, 1 k-point for the optics, 84 empty bands): 42 s on 16 vCPUs (Intel Xeon).", "Together these used 56 vCPU-minutes."]}}